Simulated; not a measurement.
{"formula": "IrS2", "space_group": "Pnma", "property": "relaxed structure and ground state", "method": {"name": "PBE+D3", "program": "dft", "in_general": "The crystal is relaxed with density functional theory in a plane-wave PAW code, using PBE+D3, with spin. That is PBE, a GGA functional, with the D3(BJ) correction for dispersion forces. DFT starts from a learned potential's guess (PET-MAD or PET-OMat) where that lies near the starting structure, and from the starting structure too where the guess goes far. A few collinear magnetic orders are tried wherever a moment survives, and the relaxation keeps the starting symmetry unless such an order lowers it. All this is at 0 K, for perfectly ordered crystals, without zero-point energy, spin–orbit coupling or a Hubbard U."}, "values": {"volume_Å3_per_atom": 16.55, "density_g_per_cm3": 8.57, "formation_energy_eV_per_atom": -0.482, "band_gap_eV": 0.52, "least_direct_gap_eV": 0.63, "magnetic_order": "none"}, "structure": {"cell": {"a": 19.766, "b": 3.578, "c": 5.616}, "sites": [["Ir", "4c", 0.0774, 0.25, 0.0765], ["Ir", "4c", 0.3042, 0.25, 0.0645], ["S", "4c", 0.1225, 0.25, 0.4599], ["S", "4c", 0.2633, 0.25, 0.6833], ["S", "4c", 0.3591, 0.25, 0.4413], ["S", "4c", 0.4921, 0.25, 0.7271]], "relaxed_in": "PBE+D3", "starting_structure": "a measured one from the Crystallography Open Database", "before_relaxation": {"space_group": "Pnma", "cell": {"a": 19.791, "b": 3.567, "c": 5.624}, "sites": [["Ir", "4c", 0.0769, 0.25, 0.076], ["Ir", "4c", 0.3038, 0.25, 0.0599], ["S", "4c", 0.1247, 0.25, 0.4531], ["S", "4c", 0.2631, 0.25, 0.672], ["S", "4c", 0.3585, 0.25, 0.4388], ["S", "4c", 0.4908, 0.25, 0.727]]}}, "measured": ["Measured at an unlisted temperature: a = 19.791 Å, b = 3.567 Å and c = 5.624 Å (Jobic et al., Journal of Solid State Chemistry 89, 315, 1990; COD 1538595). The relaxed volume is the same. In the measured cell, the relaxed fractional coordinates put every atom within 0.07 Å of its measured place."], "notes_on_the_results": {"notes": ["Relaxed IrS₂: space group Pnma, 24 atoms in the primitive cell, 16.55 Å³ per atom, 8.57 g/cm³", "Neighbours: Ir1 has 6 S at 2.31 to 2.41 Å [IrS₆ octahedron, angles 81 to 101°]. Ir2 has 6 S (1 at 2.29, 2 at 2.33 and 3 at 2.38 Å) [IrS₆ octahedron, angles 81 to 100°]. S1 has 3 Ir (1 at 2.33 and 2 at 2.38 Å). S2 has 3 Ir (1 at 2.29 and 2 at 2.33 Å) and 1 S at 2.33 Å. S3 has 3 Ir (2 at 2.31 and 1 at 2.38 Å) and 1 S at 2.33 Å. S4 has 3 Ir (1 at 2.40 and 2 at 2.41 Å). The shortest Ir–Ir distance is 3.58 Å.", "Formation energy: −0.482 eV per atom, from fcc Ir (space group Fm-3m) and orthorhombic S₈ (space group Fddd).", "Magnetism: no moments survive from a start with parallel spins.", "Band gap (PBE+D3): 0.52 eV, indirect, from a point near k = (0.01, 0.15, 0.15) to a point near k = (0, 0, 0.1). At their nearest, the two edges' k-points lie 0.27 Å⁻¹ apart. The least direct gap is 0.63 eV, at a point near k = (0, 0, 0.1). Here k is in the reciprocal axes of the conventional cell."]}, "run_times": {"this_calculation": ["PBE+D3 single point, 3 runs (24 atoms): from 28 s (96 k-points) to 36 s (24 k-points, spin-polarised) on 4 vCPUs (Intel Xeon), summing to 94 s.", "PBE+D3 relaxation (24 atoms, 48 k-points, 8 steps): 48 s on 16 vCPUs (AMD EPYC).", "PBE+D3 single point with band energies, 4 runs (24 atoms, 60 k-points): from 8 s (bands at 32 k-points) to 17 s (bands at 33 k-points) on 16 vCPUs, summing to 46 s.", "s-dftd3, D3 dispersion energies at several volumes (24 atoms): 1 s on 4 vCPUs (AMD EPYC).", "Together these used 31 vCPU-minutes."]}}